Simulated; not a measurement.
{"formula": "UMn4Al8", "space_group": "I4/mmm", "property": "optical response and colour of a metal", "method": {"name": "r²SCAN", "program": "dft", "known_error": "In our tests on 21 metals, its reflectance near 633 nm missed the measured one by 4 percentage points in the median, but by 19 to 28 in copper, TiN and AuAl₂, and in an earlier test by 38 in VN."}, "notes": ["The spectrum is that of independent particles, without local fields or spin–orbit coupling. The free electrons' damping isn't calculated, but taken as 0.1 eV. The transitions between bands are smeared by 0.1 eV, and their lifetimes, which would smooth peaks and dips, are left out.", "A reflectance is a flat surface's at normal incidence, and the colour is that of its mirror reflection in daylight. They and ε are means over polarisations. The film is free-standing and has that mean ε, and the sunlight is AM1.5G. The sphere is far smaller than the wavelength, and a value for a range is a mean over photon energy.", "These are the figures of the magnetic order that is given, and can change much with that order. The plasma energy and colour can be far off if the moments are false. Correlation, which makes the electrons of a narrow f band heavier, is left out, so the real plasma energies are probably lower. r²SCAN misplaces the f levels of uranium, so the transitions from or to them are unreliable.", "The lowest plasmon is taken as the first energy at which ε₁ rises through zero with an ε₂ under 2, or under 5 if that zero is sharp. The strongest peak of energy loss can lie far higher. Over 8 eV ε₁ often grazes zero, so the plasmon can be many eV wide, and another zero could have counted. Its energy hasn't been tested against measurement.", "The remaining notes are on the crystal's structure and ground state.", "A partly filled 5f shell has several states in r²SCAN, and a calculation can end in one that is up to 0.1 eV per atom above the lowest, with another gap and another ranking of the magnetic orders. In our tests, r²SCAN's volumes for metals with moments on uranium ran from 4% too small to 7% too large.", "DFT can miss strong correlation in the 5f bands of uranium, so the real states at the Fermi level may be quite different.", "r²SCAN can give a metal moments that are too large, or that the real one lacks, and can choose the wrong order."], "caution": "The crystal's structure or ground state is in some doubt; see the notes after the results.", "structure": {"cell": {"a": 8.833, "c": 5.192}, "sites": [["U", "2a", 0, 0, 0], ["Mn", "8f", 0.25, 0.25, 0.25], ["Al", "8i", 0.3432, 0, 0], ["Al", "8j", 0.2753, 0.5, 0]], "relaxed_in": "r²SCAN", "starting_structure": "a measured one from the Crystallography Open Database"}, "values": {"unscreened_plasma_energy_of_free_electrons_eV": 3.56, "least_unscreened_plasma_energy_over_polarisations_eV": 3.19, "polarisation_of_plasmon_and_onset": "across c", "lowest_plasmon_eV": 16.79, "interband_onset_eV": null, "reflectance_percent": {"450 nm": 48, "550 nm": 51, "633 nm": 54, "650 nm": 55}, "permittivity_at_633_nm": {"ε1": -0.48, "ε2": 19}, "interband_ε2": {"0.5 eV": 70, "0.75 eV": 54, "1 eV": 40, "1.25 eV": 29, "1.5 eV": 22, "2 eV": 18, "3 eV": 15, "5 eV": 11}, "plasmonic_quality_−ε1/ε2_at_633_nm": 0.03, "colour_CIELAB": {"L*": 77, "a*": 1, "b*": 3, "C*": 3}, "sunlight_absorbed_by_an_opaque_piece_percent": 42, "daylight_through_a_10_nm_film_percent": 25, "width_of_hyperbolic_range_eV": 0.0, "absorption_of_a_small_sphere_in_water_um2_per_um3": {"400 to 700 nm": 15, "700 to 1350 nm": 5.2}, "mean_interband_ε2_from_800_to_2500_nm": 41}, "ground_state": {"method": "r²SCAN", "program": "dft", "energy_above_hull_meV_per_atom": 0, "magnetic_order": "ferrimagnetic"}, "notes_on_the_results": {"notes": ["The free electrons' plasma energy is 3.56 eV (3.7 across c and 3.2 along c). The plasmon is given for light polarised across c, where the crystal conducts best. That polarisation's ε₁ first rises through zero at 2.33 eV, but with an ε₂ of 16 that is too damped to count as a plasmon. The lowest zero that is sharp, or has little loss, is the plasmon at 16.79 eV.", "For light polarised across c, the ε₂ of the transitions between bands is already over 1 at 0.3 eV, the lowest energy that is looked at, so no onset is given. A clear window, in which it stays under 1 just above the plasmon, is looked for only where the plasmon lies under 5 eV.", "At 633 nm, by axis, ε is −2.8 + 16i across c and 4.1 + 23i along c.", "The absorption of a small sphere of it in water has no strong, clear peak between 0.5 and 5 eV, but rises to 48 μm² per μm³ by 5 eV. The sphere's plasmon needs ε₁ near −3.5 and a small ε₂.", "From 0.77 eV to 2.32 eV, ε₁ is negative for one polarisation and positive for another, and that is the widest of several such stretches. But to count as hyperbolic it has to be larger in size than ε₂ in both, and no such range is 0.05 eV wide. Within that stretch it comes nearest at 1.56 eV, where ε is −6.2 + 22i across c and 6.0 + 21i along c.", "The remaining notes are on the crystal's structure and ground state.", "The ground state's moments on uranium are the spins alone, without the orbital moments that spin–orbit coupling brings. The real moments on uranium, and their order, may be quite different, and in many such metals they vanish."]}, "run_times": {"this_property": ["r²SCAN single point with independent-particle optics (13 atoms, 500 k-points, 94 empty bands, spin-polarised): 17 min on 16 vCPUs (AMD EPYC)."]}}